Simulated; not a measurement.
{"formula": "TiSn7O16", "space_group": "Immm", "property": "Seebeck coefficient against doping and temperature", "of": {"carriers": "holes"}, "method": {"name": "Boltzmann equation at a constant relaxation time, on r²SCAN's bands with spin–orbit coupling", "program": "The DFT code and BoltzTraP2 26.3.1"}, "notes": ["BoltzTraP2 interpolated the bands from 84 k-points that symmetry leaves distinct, and misses further points near the edges by about 2 meV.", "Each mass is that of one parabolic band with as many holes and the same conductivity or Seebeck coefficient.", "The values without an axis are for grains of all orientations side by side.", "While one sign of carrier conducts, the coefficient depends on how the relaxation time changes with energy, and not on its length. The second set of values has scattering in proportion to the density of states, which in doped crystals missed measurements by more, nearly always falling short, and sometimes had the wrong sign.", "The highest power factor is sought among the dopings of 10¹⁷ to 10²¹ per cm³ that give the coefficient the carriers' own sign, and leave the Fermi level within 0.5 eV of the gap.", "Doping only moves the Fermi level in the static crystal's bands, which is crude at 10²¹ per cm³. Phonon drag and polarons are left out, and whether the crystal can be so doped or so heated isn't calculated.", "The remaining notes are on the crystal's structure and ground state.", "The gap in r²SCAN is typically 20 to 30% too narrow, by our tests."], "caution": "Some of these results are doubtful; see the notes after them.", "values": {"net_doping_per_cm3": [1e+18, 1e+19, 1e+20, 1e+21], "seebeck_coefficient_microvolt_per_K": {"300 K": [550, 353, 170, 51], "600 K": [644, 446, 252, 88], "900 K": [694, 496, 300, 118]}, "seebeck_coefficient_with_scattering_by_density_of_states_microvolt_per_K": {"300 K": [494, 298, 122, 19], "600 K": [584, 387, 196, 39], "900 K": [635, 437, 241, 63]}, "seebeck_coefficient_by_axis_microvolt_per_K": {"a": {"300 K": [551, 354, 170, 51], "600 K": [645, 447, 254, 92], "900 K": [697, 499, 304, 124]}, "b": {"300 K": [549, 352, 168, 49], "600 K": [641, 443, 250, 88], "900 K": [693, 495, 299, 120]}, "c": {"300 K": [550, 354, 170, 53], "600 K": [644, 447, 253, 84], "900 K": [690, 492, 295, 107]}}, "conductivity_over_relaxation_time_1e18_per_ohm_m_s": {"300 K": [0.017, 0.17, 1.7, 14], "600 K": [0.015, 0.15, 1.5, 12], "900 K": [0.013, 0.13, 1.3, 10]}, "conductivity_over_relaxation_time_by_axis_1e18_per_ohm_m_s": {"a": {"300 K": [0.019, 0.19, 1.8, 15], "600 K": [0.017, 0.17, 1.7, 14], "900 K": [0.015, 0.15, 1.4, 12]}, "b": {"300 K": [0.019, 0.19, 1.8, 14], "600 K": [0.017, 0.17, 1.6, 13], "900 K": [0.014, 0.14, 1.4, 11]}, "c": {"300 K": [0.014, 0.14, 1.4, 12], "600 K": [0.013, 0.13, 1.2, 10], "900 K": [0.011, 0.11, 1.1, 8.4]}}, "fermi_level_below_the_valence_band_top_eV": {"300 K": [-0.1, -0.04, 0.04, 0.2], "600 K": [-0.26, -0.14, -0.01, 0.18], "900 K": [-0.45, -0.27, -0.08, 0.15]}, "conductivity_mass_in_electron_masses": {"300 K": [1.6, 1.6, 1.7, 2.1], "600 K": [1.8, 1.8, 1.9, 2.3], "900 K": [2.1, 2.2, 2.2, 2.7]}, "seebeck_mass_in_electron_masses": {"300 K": [1.6, 1.6, 1.6, 1.7], "600 K": [1.6, 1.6, 1.6, 1.6], "900 K": [1.6, 1.6, 1.6, 1.5]}, "highest_power_factor_over_relaxation_time_1e10_W_per_m_K2_s": {"300 K": 5.0, "600 K": 12, "900 K": 17}, "doping_at_that_power_factor_per_cm3": {"300 K": 2e+20, "600 K": 4e+20, "900 K": 5e+20}, "seebeck_coefficient_at_that_power_factor_microvolt_per_K": {"300 K": 136, "600 K": 153, "900 K": 172}, "gap_of_these_bands_eV": 2.33}, "structure": {"cell": {"a": 6.7, "b": 6.708, "c": 12.692}, "sites": [["Ti", "2a", 0, 0, 0], ["Sn", "2c", 0.5, 0.5, 0], ["Sn", "4i", 0, 0, 0.2474], ["Sn", "4j", 0.5, 0, 0.1236], ["Sn", "4j", 0.5, 0, 0.3757], ["O", "4e", 0.2988, 0, 0], ["O", "4f", 0.1955, 0.5, 0], ["O", "8l", 0, 0.1904, 0.1189], ["O", "8l", 0, 0.1944, 0.374], ["O", "8m", 0.3058, 0, 0.2499]], "relaxed_in": "r²SCAN", "starting_structure": "an ordered model of a disordered alloy, made by putting other elements into a structure from the Materials Project or the Crystallography Open Database and relaxing it with the learned potential PET-OMat"}, "ground_state": {"method": "r²SCAN", "program": "dft", "energy_above_hull_meV_per_atom": 15, "magnetic_order": "none"}, "notes_on_the_results": {"notes": ["The bands have a gap of 2.33 eV, against a gap of 2.33 eV without spin–orbit coupling.", "Within 0.3 eV of their top, the valence bands have maxima at Γ (one valley)."], "on_the_method": {"known_error": "In our only tests with gaps over 1 eV in r²SCAN, on three oxides and TiCoSb, whose gaps reach 2.2 eV, it fell short of all 14 measured coefficients, typically by a third."}}, "run_times": {"this_property": ["r²SCAN+SOC single point with band energies, 3 runs (24 atoms, 32 k-points): from 19 s (bands at 30 k-points) to 33 s (bands at 61 k-points) on 16 vCPUs (AMD EPYC), summing to 74 s.", "BoltzTraP2, band interpolation and Boltzmann transport (24 atoms, 17 bands, 84 irreducible k-points): 6 s on 4 vCPUs (AMD EPYC).", "BoltzTraP2, band interpolation and search for valleys (24 atoms, 17 bands, 84 irreducible k-points): 3 s on 4 vCPUs (AMD EPYC).", "Together these used 20 vCPU-minutes."]}}